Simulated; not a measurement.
{"formula": "CdBeTe2", "space_group": "I-42d", "property": "point defect", "of": {"defect": "Co on Cd's site"}, "method": {"name": "HSE06 supercell at one k-point, with the atoms held where r²SCAN+rVV10 left them after a search in PBEsol, and corrected for its size", "program": "VASP 6.6.1, with our DFT code for the band gap and the permittivities, and pydefect 0.10.1 for the correction", "known_error": "Twelve levels of V to Ni in five semiconductors, none an oxide or halide, lay 0.2 eV too near the valence band on average and up to 0.75."}, "notes": ["Charges from +3 to −3 were calculated, in a supercell of 48 atoms whose images lie 11.4 Å apart. There, at one mean-value k-point, away from Γ, VASP relaxed 33 defect structures with PBEsol, and then, with r²SCAN+rVV10, the best at each charge that the defect held. A relaxation stops, often at its first step in the second functional, once it is predicted to gain under 4 meV more in the first or 8 meV in the second, and that gain is counted. One that runs out of steps may have up to 50 meV left. The size correction (after Kumagai and Oba) uses a static permittivity of 9.6 to 10.0 by axis.", "Where Co has a partly filled d or f shell, its levels are less sure, since its structures and spins come from semilocal functionals, and a hybrid too can misplace such a shell.", "Only the nearest neighbours are listed, so longer bonds may be left out.", "The remaining notes are on the crystal's structure and ground state.", "The gap in r²SCAN+rVV10 is typically 20 to 30% too narrow, by our tests.", "With spin–orbit coupling a gap in r²SCAN+rVV10 is usually too narrow, so it needn't be nearer the real one than the gap without."], "caution": "Some of these results are doubtful; see the notes after them.", "values": {"host_band_gap_eV": 2.73, "stable_charges": [0, -1], "transition_levels": [{"charges": "0/-1", "above_valence_band_eV": 1.62, "below_conduction_band_eV": 1.11}]}, "structure": {"cell": {"a": 6.141, "c": 11.774}, "sites": [["Cd", "4a", 0, 0, 0], ["Be", "4b", 0, 0, 0.5], ["Te", "8d", 0.3002, 0.25, 0.125]], "relaxed_in": "r²SCAN+rVV10", "starting_structure": "a calculated one from the Alexandria database"}, "ground_state": {"method": "r²SCAN+rVV10", "program": "our DFT code", "energy_above_hull_meV_per_atom": 18, "magnetic_order": "none"}, "notes_on_the_results": {"notes": ["VASP then ran HSE06 on three of the defect's structures and on the perfect cell, with the atoms held. Those are the states that were stable in r²SCAN or might become so, with any other spin that lay lowest in PBEsol but that neither of the two could hold, and the hybrid hasn't tested any other charge. The valence-band top is the perfect cell's highest level, moved by r²SCAN's step from its k-point to the true top, and the gap of 2.7 eV is HSE06's by our DFT code. These values leave out spin–orbit coupling, which narrows the ground state's gap by 0.26 eV.", "As the Fermi level rises through the gap, the defect's charge goes from 0 to −1. (0/−1) lies 1.62 eV above the valence-band top and 1.11 eV below the conduction-band bottom. No positive state was found to be stable in the gap.", "Counting from the valence-band top, the study from r²SCAN+rVV10's energies, in the same gap, has (0/−1) at 1.49 eV.", "At a charge of 0, with three unpaired electrons and 93% of the atoms' spin on one Co, it has 4 Te at 2.64 Å, where Cd had 4 Te at 2.81 Å. At a charge of −1, with two unpaired electrons and 98% of the atoms' spin on one Co, it has 4 Te at 2.60 to 2.66 Å, where Cd had 4 Te at 2.81 Å.", "In HSE06 some of the charge is in a band at a charge of +3, so that state is left out.", "HSE06 often makes so wide a gap too narrow, by a few tenths of an eV or, in the widest, by over 2 eV, so levels may lie further from one edge or both than is given, and one just inside the true gap may be missed."]}, "run_times": {"this_property": ["Our DFT code, r²SCAN single point, 2 runs (8 atoms): 7 s (75 k-points) and 13 s (200 k-points) on 4 vCPUs (AMD EPYC).", "Our DFT code, r²SCAN single point with band energies, 3 runs (8 atoms, 75 k-points): from 10 s (bands at 9 k-points) to 19 s (bands at 49 k-points) on 4 vCPUs (AMD EPYC), summing to 39 s.", "Our DFT code, HSE06 single point with band energies (8 atoms, 75 k-points, bands at 3 k-points): 84 s on 16 vCPUs (AMD EPYC).", "Our DFT code, r²SCAN single point with band energies (8 atoms, 5×5×5 k-mesh, bands at 4 k-points): 8 s on 4 vCPUs (AMD EPYC).", "Our DFT code, r²SCAN DFPT Γ-point phonons, permittivity and Born charges with their ground state (8 atoms, 75 k-points, further k-points of its own for the field's response): 38 s on 16 vCPUs (AMD EPYC).", "pydefect, finite-size charge corrections, 39 runs: 2 to 3 s each on 4 vCPUs, summing to 85 s.", "Its runs, timed or not, include those on the perfect crystal, and the semilocal search for the defect's structures."]}}